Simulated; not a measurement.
{"material": "Pd2ZrAl", "space_group": "Fm-3m (225)", "method": "Plane-wave PAW DFT in our DFT code, on a perfect, fully ordered crystal, which may really be disordered, or stable only at another pressure or temperature. The main method, r²SCAN, relaxed it at 0 K within its space group, and searched its primitive cell for a lower electronic or magnetic state. Its Fermi surface is in r²SCAN, PBEsol, LAK (the meta-GGA of Lebeda, Aschebrock and Kümmel), HSE06 and r²SCAN with spin–orbit coupling, all from that structure and any moments, with no further search. Spin–orbit coupling is left out unless it's named. The interpolated bands were cut into sheets at a row of energies, for a thermal mean at 295 K, and Chambers's formula was summed over the electrons' semiclassical orbits on them, without magnetic breakdown. Except in any section on phonons, the scattering isn't calculated. Every state is assumed to have either the same mean free path λ or the same relaxation time, whose size then cancels from the weak-field Hall coefficient.", "definitions": "The Hall tensor R is that of E = (R B) × J, and is negative for electrons. Its mean is a third of its trace. The Hall density is 1/|eR|, from that mean, and counts the carriers only for a single round pocket. ρλ is the resistivity times an equal path, and its mean is that of the mean conductivity. The Hall mobility is the size of the mean R over the mean resistivity, so in an anisotropic metal it mixes directions. It's left out where the anisotropy is extreme, or puts it above the mobility for every choice of axes. The ballistic conductance is per area of the named plane. x lies along a, y in the plane of a and b, and z at right angles to both.", "tests": "Our tests, as shares of a Hall tensor's largest component (or of 0.5e-10 m³/C, if that is more), for assumed scattering: in the main method, finer meshes and sheets moved about 4,000 metals' tensors at 0 K by a median 0.3%, about one in 100 by over 10%, and the worst by 56%. Our own sum over the triangles stands in for the orbits where the usual sheets failed, where ρλ differs over tenfold between directions, or where the tensors at 0 and 295 K lie very far apart. In PBEsol, VASP with BoltzTraP2 repeated 131 cells of up to 8 atoms within a median 2.5% for equal paths and 5% for equal times, though a tenth were over about 20% off, and the worst 73%. The finer settings moved the mean transverse magnetoresistance at 100 T nm by a median 0.3% of itself and up to 20%, where it's over 0.001%. HSE06's k-mesh is twice as coarse as the others', and neither it nor the phonons' meshes were tested.", "lab_check": "Our Hall coefficients missed their lab check, which was fixed beforehand for equal paths. In 15 nonmagnetic compounds at room temperature, two of them silicides and none an aluminide, the main method's differed from the measured ones by a median 59%, with one sign wrong, and 5 of 14 elements' signs were wrong too. For equal times the compounds' differed by 57%, with no sign wrong. With the phonons' own scattering they differed by 39%, with no sign wrong, in the 14 that gave a value. Most of the measurements are of films or were read off figures, and three doubtful ones were left out. Other studies of three of our worst misses, which we looked for only afterwards, differ from those used by up to tenfold and lie nearer to ours, so these figures may overstate our errors up to twofold.", "series": ["Crystals in Fm-3m with 1 Al, 2 Pd and 1 X in the primitive cell: Hall coefficients", "Crystals in Fm-3m with 1 Al, 1 Zr and 2 X in the primitive cell: Hall coefficients"], "doubts": ["Some of these results are doubtful; see the notes after them."], "with_the_phonons'_scattering": {"method": "The linearised Boltzmann equation was solved at 295 K, at each functional's own 0 K lattice and without spin–orbit coupling, with harmonic phonons and their couplings from density-functional perturbation theory. It leaves out thermal expansion, anharmonicity, defects and all other scattering. The mean free path is ρλ over the resistivity, averaged over three axes.", "no_result": {"r²SCAN": "Its harmonic phonons have imaginary modes, of up to 5.9i meV, beside which the scattering has no converged value.", "PBEsol": "Its harmonic phonons have imaginary modes, of up to 6.4i meV, beside which the scattering has no converged value.", "RPBE": "Its harmonic phonons have imaginary modes, of up to 5i meV, beside which the scattering has no converged value."}}, "Hall_coefficient_at_295_K_for_assumed_scattering_1e-10_m3_C": {"r²SCAN": {"equal_mean_free_paths": 0.064, "equal_relaxation_times": 0.307}, "PBEsol": {"equal_mean_free_paths": 0.101, "equal_relaxation_times": 0.357}, "LAK": {"equal_mean_free_paths": 0.05, "equal_relaxation_times": 0.323}, "HSE06": {"equal_mean_free_paths": 0.019, "equal_relaxation_times": 0.364}, "r²SCAN with spin–orbit coupling": {"equal_mean_free_paths": 0.019, "equal_relaxation_times": 0.286}}, "its_mean_for_equal_paths": {"sign": "It's within 0.05e-10 m³/C of zero in at least one method, so its sign is unsure.", "range_across_methods_1e-10_m3_C": 0.082, "as_percent_of_their_mean_size": 160.0}, "from_that_mean": {"r²SCAN": {"sign": "as of holes", "Hall_density_1e22_per_cm3": 98.2, "Hall_density_per_atom": 16.3, "Hall_mobility_for_each_nm_of_path_cm2_V_s": 0.0573}, "PBEsol": {"sign": "as of holes", "Hall_density_1e22_per_cm3": 61.8, "Hall_density_per_atom": 10.2, "Hall_mobility_for_each_nm_of_path_cm2_V_s": 0.0917}}, "by_band_in_r²SCAN_for_equal_paths": {"about": "The bands near the Fermi level, upwards in energy, but for those with next to no part. Two that a screw axis sticks together on a face of the zone count as one.", "bands": [{"percent_of_the_conductivity": 11.5, "part_of_the_mean_Hall_coefficient_1e-10_m3_C": 1.52}, {"percent_of_the_conductivity": 75.7, "part_of_the_mean_Hall_coefficient_1e-10_m3_C": -0.306}, {"percent_of_the_conductivity": 12.9, "part_of_the_mean_Hall_coefficient_1e-10_m3_C": -1.15}]}, "magnetoresistance": {"about": "The rise of the resistivity in a field, in % and to no finer than 0.001, for equal paths. It depends only on the field times the path. A mean is over fields and currents along x, y and z. These values have no lab check.", "transverse_mean": {"r²SCAN": {"100 T nm": 1.5, "1000 T nm": 43.0}, "PBEsol": {"100 T nm": 1.5, "1000 T nm": 43.0}, "LAK": {"100 T nm": 1.5, "1000 T nm": 42.0}, "HSE06": {"100 T nm": 1.5, "1000 T nm": 43.0}, "r²SCAN with spin–orbit coupling": {"100 T nm": 1.3, "1000 T nm": 43.0}}, "longitudinal_mean": {"r²SCAN": {"100 T nm": 0.97, "1000 T nm": 15.0}, "PBEsol": {"100 T nm": 0.98, "1000 T nm": 15.0}, "LAK": {"100 T nm": 1.0, "1000 T nm": 14.0}, "HSE06": {"100 T nm": 1.0, "1000 T nm": 15.0}, "r²SCAN with spin–orbit coupling": {"100 T nm": 0.82, "1000 T nm": 14.0}}}, "Fermi_surface": {"r²SCAN": {"rho_lambda_1e-16_ohm_m2": 11.1, "mean_speed_1e5_m_s": 4.86, "ballistic_conductance_1e15_S_m2": {"(001)": 0.606, "(110)": 0.672, "(111)": 0.723}}, "PBEsol": {"rho_lambda_1e-16_ohm_m2": 11.0, "mean_speed_1e5_m_s": 4.59, "ballistic_conductance_1e15_S_m2": {"(001)": 0.61, "(110)": 0.676, "(111)": 0.729}}, "LAK": {"rho_lambda_1e-16_ohm_m2": 11.6, "mean_speed_1e5_m_s": 4.61, "ballistic_conductance_1e15_S_m2": {"(001)": 0.583, "(110)": 0.646, "(111)": 0.689}}, "HSE06": {"rho_lambda_1e-16_ohm_m2": 11.5, "mean_speed_1e5_m_s": 5.62, "ballistic_conductance_1e15_S_m2": {"(001)": 0.591, "(110)": 0.654, "(111)": 0.699}}, "r²SCAN with spin–orbit coupling": {"rho_lambda_1e-16_ohm_m2": 11.3, "mean_speed_1e5_m_s": 4.83, "ballistic_conductance_1e15_S_m2": {"(001)": 0.598, "(110)": 0.663, "(111)": 0.713}}}, "at_0_K": {"Hall_coefficient_1e-10_m3_C": {"r²SCAN": {"equal_mean_free_paths": 0.054, "equal_relaxation_times": 0.29}}, "largest_change_of_a_component_with_finer_meshes_and_sheets_in_r²SCAN": {"equal_mean_free_paths": {"1e-10_m3_C": 0.0, "percent_of_the_largest_component": 0.3}, "equal_relaxation_times": {"1e-10_m3_C": 0.002, "percent_of_the_largest_component": 0.8}}}, "copper_calculated_likewise": {"Hall_coefficient_at_295_K_1e-10_m3_C": {"with_the_phonons'_scattering": {"r²SCAN": -0.399, "PBEsol": -0.389, "RPBE": -0.477}, "equal_mean_free_paths": {"r²SCAN": -0.357, "PBEsol": -0.358, "LAK": -0.35, "HSE06": -0.375}, "equal_relaxation_times": {"r²SCAN": -0.452, "PBEsol": -0.453, "LAK": -0.444, "HSE06": -0.472}}, "transverse_magnetoresistance_at_100_T_nm_percent": {"r²SCAN": 0.027, "PBEsol": 0.027, "LAK": 0.027, "HSE06": 0.028}}, "structure_in_r²SCAN": {"conventional_cell": {"lengths_A": [6.4233, 6.4233, 6.4233], "angles_deg": [90.0, 90.0, 90.0]}, "primitive_vectors_A": [[0.0, 3.2117, 3.2117], [3.2117, 0.0, 3.2117], [3.2117, 3.2117, 0.0]], "fractional_sites": [["Zr", 0.5, 0.5, 0.5], ["Al", 0.0, 0.0, 0.0], ["Pd", 0.75, 0.75, 0.75], ["Pd", 0.25, 0.25, 0.25]]}, "notes_on_the_results": {"doubts": ["Its lattice has imaginary harmonic phonons at 295 K in r²SCAN, PBEsol and RPBE, of up to 6.4i meV. Whether the real crystal keeps this structure wasn't calculated. In r²SCAN, PBEsol and RPBE the program warned that its phonons hadn't converged with their meshes.", "In r²SCAN its bands' parts of the mean Hall coefficient for equal paths nearly cancel, so unequal scattering could change even its sign."]}, "run_times": ["r²SCAN relaxation of the crystal, with a search for lower electronic states, in our DFT code (4 atoms): 33 s on 32 vCPUs (AMD EPYC).", "r²SCAN Fermi sheets at 295 K, with their orbits in a magnetic field, in our DFT code (4 atoms): 198 s on 16 vCPUs (AMD EPYC).", "r²SCAN Fermi sheets at 0 K, with their orbits in a magnetic field, in our DFT code, 2 runs (4 atoms): 20 to 97 s each on 16 vCPUs (AMD EPYC 9755, Intel Xeon).", "PBEsol Fermi sheets at 295 K, with their orbits in a magnetic field, in our DFT code (4 atoms): 220 s on 16 vCPUs (AMD EPYC).", "LAK Fermi sheets at 295 K, with their orbits in a magnetic field, in our DFT code (4 atoms): 168 s on 16 vCPUs (AMD EPYC).", "HSE06 Fermi sheets at 295 K, with their orbits in a magnetic field, in our DFT code (4 atoms): 148 s on 16 vCPUs (AMD EPYC).", "r²SCAN with spin–orbit coupling Fermi sheets at 295 K, with their orbits in a magnetic field, in our DFT code (4 atoms): 108 s on 16 vCPUs (AMD EPYC).", "r²SCAN phonons and their Hall coefficient, in our DFT code (4 atoms): 737 s on 32 vCPUs (AMD EPYC).", "PBEsol relaxation of the crystal, with a search for lower electronic states, in our DFT code (4 atoms): 20 s on 32 vCPUs (AMD EPYC).", "PBEsol phonons and their Hall coefficient, in our DFT code (4 atoms): 571 s on 32 vCPUs (AMD EPYC).", "RPBE relaxation of the crystal, with a search for lower electronic states, in our DFT code (4 atoms): 36 s on 32 vCPUs (AMD EPYC).", "RPBE phonons and their Hall coefficient, in our DFT code (4 atoms): 424 s on 32 vCPUs (Intel Xeon)."]}